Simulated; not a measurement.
{"material": "perovskite SrTiO₃ with 6 Ca for Sr and 6 Zr for Ti in 8 formula units, with its cations in a quasi-random order, stress-free", "wanted": "its permittivity, soft modes and gap, as a capacitor's dielectric", "series": ["perovskite SrTiO₃ with 6 M for Sr and 6 Zr for Ti in 8 formula units, with its cations in a quasi-random order, stress-free: M changes", "perovskite SrTiO₃ with n times 1 Ca for Sr and 1 Zr for Ti, with its cations in a quasi-random order, stress-free: the share changes", "perovskite SrTiO₃ with 6 Ca for Sr and 6 M for Ti in 8 formula units, with its cations in a quasi-random order, stress-free: M changes", "perovskite SrTiO₃ with 6 Ca for Sr in 8 formula units, made neutral, with its cations in a quasi-random order, stress-free: what makes it neutral changes", "perovskite ATiO₃ with 6 Ca for A and 6 Zr for Ti in 8 formula units, with its cations in a quasi-random order, stress-free: A changes"], "method": "Plane-wave PAW DFT in VASP 6.6.1 (a patched build, r10), at 0 K and without spin, in a neutral periodic cell, Sr₂Ca₆Ti₂Zr₆O₂₄. It has a cutoff of 600 eV, mostly the GW potentials, a correction for Pulay stress, and 8 k-points, moved a quarter of a step off Γ. Its cations' order is the one in that cell whose pair correlations are nearest to a random alloy's. The learned potential PET-MAD searched for distortions from 34 shaken starts, and PBEsol relaxed its lowest 3 minima and went on from the lowest. As the cell repeats, its remaining Sr and Ti atoms form endless rows of sites under 4 Å apart. Each functional relaxed the atoms and the lattice itself, and went on downhill wherever a vibration at Γ was unstable, alone or with a strain, whose stiffness was taken from the learned potential. So only distortions with this cell's period were tried. Force constants are by central differences: along all 117 directions in PBEsol, and along the soft and polar ones (22 in r²SCAN+rVV10 and 23 in the LDA) in the others, with PBEsol's between the rest. Optical permittivities and Born charges are by perturbation theory, which VASP doesn't have for meta-GGAs. So each permittivity that is labelled r²SCAN+rVV10 has that functional's structure and forces, but PBEsol's optical part and Born charges on that structure. For fields of 1 MV/cm, the atoms are relaxed at fixed strain under the field's forces on their zero-field Born charges, with the symmetry that the field leaves. Gaps are on a finer mesh through Γ. A hybrid's is for the r²SCAN+rVV10 structure, as PBEsol's gap there plus the hybrid's change from it on a coarse mesh. The dielectric-dependent hybrid is PBE0 with its share of exact exchange set to 1 over PBEsol's mean optical permittivity there.", "definitions": "Permittivities are relative and at fixed strain, for one domain with classical ions at 0 K, and have no part from moving walls, hopping defects or carriers. a, b and c are the conventional axes of the ideal perovskite structure, as this cell deforms them. Where it shears them, values along a, b and c are along the three perpendicular directions that lie nearest to them. A mean is a third of the trace. A numerical range is for every force constant being 0.1 eV/Å² stiffer or softer, and a permittivity is given as over a value where a direction that carries a dipole is too flat to resolve. The permittivity between two fields is the change in electric displacement over the change in field, each applied to the relaxed cell. An axis's soft mode is the lowest transverse vibration that gives at least a tenth of the ions' permittivity along it, or else the one that gives most. Where several give about a tenth, a slight change in the forces can change which that is. A negative frequency is an imaginary one. A polar distortion is one that allows a polarisation which the ions on their ideal sites wouldn't, and may be only a dopant's off-centring. Shifts are from the nearest ideal sites, less the anions' mean shift. Their polarisation has no part from the electrons, and includes that of the atoms that move around a dopant or vacancy, which isn't ferroelectricity. Space groups hold within 0.012 Å, and coordinations are Hoppe's effective ones. A cell's framework is the bonds of the cations on Ti's sites, up to 1.3 times each one's mean length. The cell counts as its phase while it keeps most of the ideal framework's bonds, gains few others, and keeps roughly its shape, so it may be tilted, distorted, or rebuilt around a dopant.", "known_errors": ["Against measurements, where the first method is judged by marks that were set beforehand. In these checks alone, a cell with any polar distortion counts as having a 1/ε of 0, since none of the measured crystals is ferroelectric.", "1/ε of zirconates, hafnates, scandates and like perovskites at room temperature, in r²SCAN+rVV10, PBEsol and the LDA: 22 values are off by a mean 10%, 13% and 11%, or with signs −2.5%, −8% and −2.3% (mark 20%). That passes.", "1/ε between undoped oxides or their axes, in r²SCAN+rVV10, PBEsol and the LDA: 20 changes are off by 23%, 24% and 26% of their mean size (mark 50%); the sign is right in 20, 20 and 20 of 20 (mark 80%). That passes. Scored again afterwards, with each polar cell's own permittivity: 20 changes are off by 24%, 26% and 26% of their mean size; the sign is right in 20, 19 and 20 of 20.", "1/ε with doping or alloying, in rutile, perovskites and MgO, where Al in rutile has only a sign, in r²SCAN+rVV10, PBEsol and the LDA: 7 changes are off by 132%, 122% and 136% of their mean size (mark 50%); the sign is right in 8, 5 and 7 of 10 (mark 80%). That misses. Scored again afterwards, with each polar cell's own permittivity: 7 changes are off by 62%, 72% and 63% of their mean size; the sign is right in 8, 6 and 7 of 10.", "The permittivity in a field has no check against measurements for such oxides.", "Undoped oxides' soft modes at room temperature, in r²SCAN+rVV10, PBEsol and the LDA: 11 values are off by a mean 17%, 27% and 15%, or with signs −14%, −27% and −9% (mark 15%). That misses.", "Undoped oxides' lattice constants at room temperature, in r²SCAN+rVV10, PBEsol and the LDA: 12 values are off by a mean 0.2%, 0.3% and 1.2%, or with signs −0.2%, −0.3% and −1.2% (mark 0.5%). That passes.", "Undoped oxides' optical permittivity, which for the first method is PBEsol's on its structure, in r²SCAN+rVV10, PBEsol and the LDA: 7 values are off by a mean 15%, 16% and 15%, or with signs 15%, 16% and 15% (mark 10%). That misses.", "Undoped oxides' gaps, mostly optical ones, in HSE06, the dielectric-dependent hybrid, r²SCAN+rVV10, PBEsol and the LDA: 18 values are off by a mean 8%, 6%, 29%, 42% and 40%, or with signs −2.6%, 3.0%, −29%, −42% and −40% (mark 10%); 11 changes are off by 38%, 20%, 38%, 48% and 43% of their mean size (mark 50%); the sign is right in 10, 11, 10, 9 and 10 of 11 (mark 80%). That passes.", "Undoped SrTiO₃ is slightly ferroelectric here in r²SCAN+rVV10 and PBEsol, but not in the LDA, so a change that undoes this can raise its permittivity. The real crystal isn't polar even when cold, because of its ions' quantum motion, which is left out here.", "A ferroelectric cell's permittivity is that of one frozen domain. So a dopant or strain that makes it more polar can lower it here, and yet raise it at room temperature, by bringing the Curie point nearer. No such permittivity has a check against measurements.", "A finer k-mesh moved a soft mode's force constant by up to 0.1 eV/Å² in rutile, anatase and SrTiO₃, which is about 3% of a permittivity of 100, and 30% of one of 1,000. Equivalent axes can differ by as much. Four cases were repeated whole on finer meshes, which moved their gaps by under 1%.", "In the first 63 repeats in Quantum ESPRESSO, with other potentials, PBEsol's 1/ε differed by a median 3%. Soft crystals differed more: KTaO₃'s permittivity was about 330 here and 2,500 there, and BaO's 109 and 75.", "A doped cell is one arrangement, and not an average over them. So the arrangement, and the cell's shape, can decide the sign of a change, and of a trend with the share.", "The learned potential slightly favours polar forms. Of the first 135 cells that were searched again from another seed, two ended lower, by 1 and 4 meV per formula unit. "], "doubts": ["Some of these results are doubtful; see the notes after them."], "static_permittivity_along_a_b_c": {"r²SCAN+rVV10": [45.5, 30.9, 62.4], "PBEsol": [50.5, 33.4, 78.7]}, "mean_static_permittivity": {"r²SCAN+rVV10": 46.3, "PBEsol": 54.2}, "principal_static_permittivities": {"r²SCAN+rVV10": [29.9, 43.0, 65.9], "PBEsol": [31.8, 47.3, 83.4]}, "optical_permittivity_along_a_b_c": {"PBEsol on the r²SCAN+rVV10 structure": [4.97, 4.86, 4.92], "PBEsol": [4.97, 4.86, 4.91]}, "along c (the most polarisable axis in PBEsol)": {"static_permittivity's_numerical_range": {"r²SCAN+rVV10": [57.1, 69.8], "PBEsol": [68.8, 95.5]}, "permittivity_between_fields_of_±1_MV_per_cm": {"r²SCAN+rVV10": 61.6, "PBEsol": 76.7}, "polarisation_gained_in_each_field_uC_per_cm2": {"r²SCAN+rVV10": [5.0, 5.72], "PBEsol": [5.91, 7.5]}, "energy_stored_in_each_field_J_per_cm3": {"r²SCAN+rVV10": [2.43, 2.89], "PBEsol": [2.79, 3.76]}}, "its_share_of_the_ions'_permittivity": {"r²SCAN+rVV10": [0.13, 0.09, 0.25], "PBEsol": [0.09, 0.08, 0.4]}, "the_cell's_lowest_and_highest_optical_vibration_per_cm": {"PBEsol": [62, 780]}, "gap_eV": {"r²SCAN+rVV10": 3.66, "PBEsol": 3.23, "HSE06": 4.86, "dielectric-dependent hybrid": 5.16}, "dielectric-dependent_hybrid's_share_of_exact_exchange": 0.203, "space_group": {"r²SCAN+rVV10": "P1, with a polar distortion", "PBEsol": "P1, with a polar distortion", "LDA": "P1, with a polar distortion"}, "a_b_c_A": {"r²SCAN+rVV10": [3.976, 4.005, 3.971], "PBEsol": [3.968, 3.998, 3.963]}, "angles_deg": {"r²SCAN+rVV10": [89.7, 90.2, 91.4], "PBEsol": [89.7, 90.2, 91.4]}, "volume_per_formula_unit_A3": {"r²SCAN+rVV10": 63.23, "PBEsol": 62.84}, "mean_polar_shift_of_Ti_along_a_b_c_A": {"r²SCAN+rVV10": [-0.035, 0.135, 0.045], "PBEsol": [-0.032, 0.139, 0.046]}, "polarisation_of_the_ions'_shifts_by_formal_charges_uC_per_cm2": {"r²SCAN+rVV10": 8.5, "PBEsol": 8.5}, "mean_angle_at_the_anions_that_join_octahedra_deg": {"r²SCAN+rVV10": 149.4, "PBEsol": 149.1}, "what_explains_them_in_r²SCAN+rVV10": {"by_element": {"Sr": {"mean_bond_A": 2.584, "shortest_bond_A": 2.41, "coordination": 7.2, "largest_shift_A": 0.18, "mean_PBEsol_born_charge_along_a_b_c_e": [2.47, 2.51, 2.4]}, "Ca": {"mean_bond_A": 2.47, "shortest_bond_A": 2.32, "coordination": 6.7, "largest_shift_A": 0.34, "mean_PBEsol_born_charge_along_a_b_c_e": [2.44, 2.48, 2.41]}, "Zr": {"mean_bond_A": 2.09, "shortest_bond_A": 2.054, "coordination": 6.0, "largest_shift_A": 0.06, "mean_PBEsol_born_charge_along_a_b_c_e": [6.03, 5.87, 5.96]}, "Ti": {"mean_bond_A": 1.952, "shortest_bond_A": 1.828, "coordination": 5.3, "largest_shift_A": 0.16, "mean_PBEsol_born_charge_along_a_b_c_e": [5.98, 5.41, 5.95]}, "O": {"largest_shift_A": 0.71, "mean_PBEsol_born_charge_along_a_b_c_e": [-2.82, -2.75, -2.79]}}, "framework's_bonds": {"ideal": 48, "lost": 0, "new": 0}, "valence_edge": {"over_the_mean_potential_at_the_oxygen_cores_eV": 121.55, "elements'_shares": {"O": 0.96}}, "conduction_edge": {"over_the_mean_potential_at_the_oxygen_cores_eV": 125.22, "elements'_shares": {"Ti": 0.74, "Zr": 0.14, "O": 0.1}}}, "changes": {"from": "perovskite SrTiO₃, stress-free", "1000 over the mean static permittivity": {"r²SCAN+rVV10": 20.1, "PBEsol": 15.4, "methods_agree_on_the_sign": "yes"}, "the permittivity between fields of ±1 MV/cm along the most polarisable axis": {"r²SCAN+rVV10": -177.4, "PBEsol": -190.3, "methods_agree_on_the_sign": "yes"}, "the gap, in eV": {"r²SCAN+rVV10": 1.28, "PBEsol": 1.11, "HSE06": 1.37, "dielectric-dependent hybrid": 1.74, "methods_agree_on_the_sign": "yes"}}, "r²SCAN+rVV10_structure": {"cell_A": [[7.952, -0.095, -0.015], [-0.095, 8.01, 0.019], [-0.015, 0.019, 7.943]], "fractional_positions": {"Sr": "0.0164 0.9823 0.0041; 0.0096 0.4791 0.0033", "Ca": "0.9655 0.0187 0.4906; 0.9712 0.5253 0.4931; 0.5229 0.9746 0.0096; 0.4889 0.0368 0.4931; 0.5339 0.4880 0.0132; 0.4779 0.5216 0.4926", "Zr": "0.2507 0.2510 0.2519; 0.2518 0.2521 0.7469; 0.2513 0.7521 0.2548; 0.2533 0.7531 0.7471; 0.7456 0.2487 0.7497; 0.7458 0.7486 0.7477", "Ti": "0.7511 0.2656 0.2532; 0.7424 0.7630 0.2573", "O": "0.2877 0.3206 0.0005; 0.9909 0.2116 0.2099; 0.3009 0.0021 0.1982; 0.2179 0.1714 0.4985; 0.9978 0.2025 0.7909; 0.3090 0.0036 0.8072; 0.1972 0.7200 0.0023; 0.9916 0.7879 0.2979; 0.2089 0.4999 0.3123; 0.3298 0.7904 0.5004; 0.9997 0.8069 0.6989; 0.1956 0.5017 0.6893; 0.6930 0.2225 0.0080; 0.5101 0.2893 0.3007; 0.7072 0.9880 0.2890; 0.8067 0.2685 0.4889; 0.5009 0.3015 0.6840; 0.6918 0.9968 0.7055; 0.7743 0.7855 0.0102; 0.5085 0.7012 0.2089; 0.7846 0.4897 0.2183; 0.7191 0.6922 0.4901; 0.4991 0.6865 0.8014; 0.7997 0.4988 0.7804"}}, "notes_on_the_results": {"doubts": ["In r²SCAN+rVV10, PBEsol and the LDA the cell is polar, so its permittivity may be a frozen ferroelectric's, and far from that at room temperature."]}, "run_times": ["a search with the learned potential PET-MAD, 3 runs (20 to 40 atoms): 64 to 332 s each on 16 vCPUs (AMD EPYC).", "PBEsol relaxation in VASP, 4 runs (40 atoms): 315 to 438 s each on 32 vCPUs (AMD EPYC).", "PBEsol forces on displaced atoms in VASP, 13 runs (40 atoms): 1,137 to 3,183 s each on 32 vCPUs (AMD EPYC, Intel Xeon).", "r²SCAN+rVV10 relaxation in VASP (40 atoms): 1,281 s on 32 vCPUs (AMD EPYC).", "PBEsol permittivity and Born charges by perturbation theory in VASP, 2 runs (40 atoms): 1,404 to 2,525 s each on 32 vCPUs (AMD EPYC, Intel Xeon).", "r²SCAN+rVV10 forces on displaced atoms in VASP, 11 runs (40 atoms): 819 to 1,216 s each on 32 vCPUs (AMD EPYC, Intel Xeon).", "r²SCAN+rVV10 relaxation under constant forces in VASP, 2 runs (40 atoms): 1,110 to 1,581 s each on 32 vCPUs (AMD EPYC).", "r²SCAN+rVV10 levels on a fine mesh in VASP (40 atoms): 2,867 s on 32 vCPUs (Intel Xeon).", "PBEsol relaxation under constant forces in VASP, 2 runs (40 atoms): 376 to 640 s each on 32 vCPUs (AMD EPYC, Intel Xeon).", "PBEsol levels on a fine mesh in VASP, 2 runs (40 atoms): 427 to 691 s each on 32 vCPUs (AMD EPYC, Intel Xeon).", "LDA relaxation in VASP (40 atoms): 341 s on 32 vCPUs (AMD EPYC).", "LDA forces on displaced atoms in VASP, 6 runs (40 atoms): 226 to 2,039 s each on 32 vCPUs (AMD EPYC, Intel Xeon).", "LDA permittivity and Born charges by perturbation theory in VASP (40 atoms): 2,085 s on 32 vCPUs (Intel Xeon).", "LDA relaxation under constant forces in VASP, 2 runs (40 atoms): 492 to 551 s each on 32 vCPUs (AMD EPYC).", "LDA levels on a fine mesh in VASP (40 atoms): 751 s on 32 vCPUs (AMD EPYC).", "HSE06 single point in VASP, 3 runs (20 to 40 atoms): 371 to 1,251 s each on 32 vCPUs (AMD EPYC).", "dielectric-dependent hybrid single point in VASP (40 atoms): 960 s on 32 vCPUs (AMD EPYC).", "PBEsol relaxation in VASP, 4 runs (20 atoms): 86 to 316 s each on 16 vCPUs (AMD EPYC, Intel Xeon).", "PBEsol forces on displaced atoms in VASP, 4 runs (20 atoms): 560 to 1,289 s each on 16 vCPUs (AMD EPYC).", "r²SCAN+rVV10 relaxation in VASP, 3 runs (20 atoms): 293 to 1,237 s each on 16 vCPUs (AMD EPYC).", "PBEsol permittivity and Born charges by perturbation theory in VASP, 2 runs (20 atoms): 764 to 1,308 s each on 16 vCPUs (AMD EPYC).", "r²SCAN+rVV10 forces on displaced atoms in VASP, 5 runs (20 atoms): 593 to 871 s each on 16 vCPUs (AMD EPYC).", "LDA relaxation in VASP, 2 runs (20 atoms): 154 to 856 s each on 16 vCPUs (AMD EPYC).", "LDA forces on displaced atoms in VASP, 3 runs (20 atoms): 135 to 442 s each on 16 vCPUs (AMD EPYC).", "PBEsol levels on a fine mesh in VASP, 2 runs (20 atoms): 126 to 176 s each on 16 vCPUs (AMD EPYC)."]}